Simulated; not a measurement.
{"formula": "BaWO4", "space_group": "I4_1/a", "property": "point defect", "of": {"defect": "N on O's site"}, "method": {"name": "r²SCAN supercell at one k-point, searched from several starting structures in PBEsol, relaxed in VASP, given its energies by single points in our DFT code, corrected for its size, and set against HSE06's band edges", "program": "VASP 6.6.1 for the supercells' structures, with our DFT code for their energies, our DFT code for the band edges and the permittivity, and pydefect 0.10.1 for the correction", "known_error": "Twenty-four acceptors' levels were 0.26 eV from measured ones on average, and mostly too deep; formation energies were 0.5 eV off for Schottky and Frenkel pairs, nearly all in halides, and a like calculation of neutral oxygen vacancies was 0.8 eV off. All those tests but the oxygen vacancies' had VASP's energies for the supercells, and not our DFT code's. The cells weren't relaxed again in our DFT code, which would usually change the energies only slightly. A capture's relaxation and emission peak are more sensitive to that."}, "notes": ["The remaining notes are on the crystal's structure and ground state.", "In a wide-gap oxide of Ti, V, Nb, Ta, Mo or W, the gap in r²SCAN is typically 0 to 15% below the measured edge of absorption, by our tests."], "caution": "Some of these results are doubtful; see the notes after them.", "structure": {"origin_choice": 2, "cell": {"a": 5.644, "c": 12.683}, "sites": [["Ba", "4a", 0, 0.25, 0.125], ["W", "4b", 0, 0.25, 0.625], ["O", "16f", 0.125, 0.0197, 0.7036]], "relaxed_in": "r²SCAN", "starting_structure": "a calculated one from the Materials Project"}, "values": {"host_band_gap_eV": 6.32, "stable_charges": null, "transition_levels": [{"charges": "+3/+2", "above_valence_band_eV": null, "below_conduction_band_eV": null}, {"charges": "+2/+1", "above_valence_band_eV": null, "below_conduction_band_eV": null}, {"charges": "+1/0", "above_valence_band_eV": null, "below_conduction_band_eV": null}, {"charges": "0/-1", "above_valence_band_eV": 2.68, "below_conduction_band_eV": 3.64}], "formation_energy_with_fermi_level_at_valence_band_top_eV": {"+3": null, "+2": null, "+1": null, "0": 2.64, "-1": 5.32}, "formation_energy_with_fermi_level_in_mid_gap_eV": 2.17, "growth_for_these_energies": {"favours_the_defect": "most", "chemical_potentials_from_elements_at_0_K_eV": {"N": -1.03, "O": -3.63}, "in_equilibrium_with": ["N₂ gas at 1000 K and 1 bar", "elemental W", "solid Ba₃W₂O₉ from the Materials Project"]}, "unpaired_electrons": {"+3": null, "+2": null, "+1": 0, "0": 1, "-1": 0}, "capture_of_a_carrier": {"charge_before": 0, "captures": "electron", "zero_phonon_line_eV": 3.63, "relaxation_energy_eV": null, "mean_phonon_energy_meV": null, "huang_rhys_factor": null, "classical_barrier_to_nonradiative_capture_eV": null, "emission_peak_if_radiative_eV": null, "emission_width_at_300_K_eV": null}}, "ground_state": {"method": "r²SCAN", "program": "our DFT code", "energy_above_hull_meV_per_atom": 0, "magnetic_order": "none"}, "notes_on_the_results": {"notes": ["Charges from +3 to −1 were calculated, in a supercell of 60 atoms whose images lie 10.9 Å apart. There, at one mean-value k-point, away from Γ, VASP relaxed 15 defect structures with PBEsol, and then, with r²SCAN, the best at each charge that the defect held. A relaxation stops, often at its first step in the second functional, once it is predicted to gain under 4 meV more in the first or 8 meV in the second, and that gain is counted. One that runs out of steps may have up to 50 meV left. The size correction (after Kumagai and Oba) uses a static permittivity of 7.6 to 9.2 by axis. Of two sites it is on the one that is lowest at a charge of −1, by 0.01 eV in PBEsol. Its other charges were started only there, and on another site its levels may differ.", "Aligned by the mean electrostatic potential, HSE06's valence-band top lies 0.71 eV below r²SCAN's, and its conduction-band bottom 0.42 eV above r²SCAN's, whose gap is 5.19 eV with the supercell's settings. These values leave out spin–orbit coupling, which narrows the ground state's gap by 0.05 eV. Unless it is said below, a deep level stays put while those edges move, so its depth changes by that edge's shift.", "The formation energies and levels are from single points in our DFT code with r²SCAN, at the same k-point, on the structures that VASP relaxed: the perfect cell's and the defect's at charges of +3, +2, +1, 0 and −1. The elements' energies are our DFT code's too, as the chemical potentials are. The structures, the spins, the orbitals that decide which states count and the relaxation that follows a capture are VASP's. So are r²SCAN's own gap and band edges above, and the energy by which the perfect crystal traps a carrier, which therefore compares only roughly with the energies here.", "At a charge of −1, it has 1 W at 1.77 Å, where O had 1 W at 1.78 Å. At a charge of 0, with one unpaired electron and 65% of the atoms' spin on one N, it has 1 W at 1.85 Å, where O had 1 W at 1.78 Å. At a charge of +2, with one unpaired electron and 84% of the atoms' spin on one N and one O, it has 1 O at 1.36 Å and 1 W at 1.97 Å, where O had 1 W at 1.78 Å, and lies 1.6 Å off the site, and one W atom has moved 0.9 Å away from the defect's site. At a charge of +3, it has 2 O at 1.43 to 1.46 Å, where O had 1 W at 1.78 Å (of which 1 W is now 2.05 Å away), and lies 1.5 Å off the site, and one W atom has moved 0.8 Å away from the defect's site.", "At a charge of +1 it or the atoms near it can rearrange, but the best such structure that was found misses being stable by 0.11 eV where it comes nearest: it has 1 O at 1.54 Å and 1 W at 1.92 Å, where O had 1 W at 1.78 Å, and lies 1.1 Å off the site.", "At a charge of 0 the defect can capture an electron from the conduction-band bottom, which frees 3.63 eV. The energy that the atoms then give to phonons is too sensitive to the small forces that were left on the initial structure, so it isn't given, and nor is what follows from it. Any error in HSE06's gap passes into these energies. The electron is taken from its band's edge, though by this method it first traps itself in this crystal, by 1.01 eV, which would lower the zero-phonon line by as much.", "The closed shell at a charge of +1 came out unstable beside a stable open one, from whose structure it wasn't started. So a lower form or spin of it may have been missed, and its energy and levels aren't settled.", "These numbers aren't settled, and are only for information. With the Fermi level at the valence-band top, the formation energy came out at 0.82 eV at a charge of +1.", "N₂ and O₂ are taken as no richer than at 1000 K and 1 bar, and all else is at 0 K. With the Fermi level near enough to the valence-band top, or less than 0.99 eV below the conduction-band bottom, its energy may be below zero, and if so it would form until it had pushed the Fermi level back.", "The size correction reaches 1.8 eV, so the energy at a charge of +3 is less sure. Only the nearest neighbours are listed, so longer bonds may be left out. In such a compound of W, HSE06's gap may be too wide as well as too narrow, and the levels' depths err with it. The edges' error also passes into the formation energies of charged states, and of those with a shallow or localised carrier.", "At one or more charges, the potentials at the distant atoms, on which the correction for the supercell's size is aligned, disagree among themselves. So that correction is unusually uncertain there, and the values that it's likeliest to spoil aren't given.", "With two or more holes, this defect may have a lower structure than the search found, since the atoms around it can then bond or move in more ways than were tried. So the values that this is likeliest to change aren't given, and the others are for the structures that were found.", "The remaining notes are on the crystal's structure and ground state.", "The crystal's relaxation began in space group C2/c with 12 atoms in the primitive cell, and ended within 0.03 Å of the higher symmetry of space group I4_1/a."]}, "run_times": {"this_property": ["Our DFT code, r²SCAN single point, 8 runs: from 8 s (12 atoms, 45 k-points) to 45 s (60 atoms, 1 k-point, spin-polarised) on 4 vCPUs, summing to 3.2 min.", "Our DFT code, HSE06 single point with band energies (12 atoms, 32 k-points, bands at 6 k-points): 72 s on 16 vCPUs (AMD EPYC).", "Our DFT code, r²SCAN single point with band energies (12 atoms, 112 k-points, bands at 4 k-points): 10 s on 4 vCPUs (AMD EPYC).", "Our DFT code, r²SCAN DFPT Γ-point phonons, permittivity and Born charges with their ground state (12 atoms, 45 k-points, further k-points of its own for the field's response): 12 s on 16 vCPUs (AMD EPYC).", "pydefect, finite-size charge corrections, 18 runs: 2 to 3 s each on 4 vCPUs (AMD EPYC), summing to 39 s.", "Its runs, timed or not, include those on the perfect crystal, and any on an element, but not those behind its hull of competing phases."]}}